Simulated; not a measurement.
{"formula": "In2SbAs", "space_group": "P-4m2", "property": "core-level shift in X-ray photoemission", "of": {"line": "Sb 3d", "reference": "antimony, in space group 166"}, "method": {"name": "r²SCAN without spin–orbit coupling, with a core electron taken out of one atom in a supercell of 32 atoms, and the valence electrons relaxed (ΔSCF). Our own script subtracts the reference crystal's result", "program": "VASP 6.6.1", "known_error": "In our tests on 43 lines of metals it missed the measured shifts by 0.3 eV on average, and Pd's and Pt's in intermetallics were about 0.6 too high."}, "notes": ["A positive shift is a higher binding energy than the reference's. The initial-state part is from the level's depth in the ground state, and the screening part is positive where the hole is screened less well than in the reference. Satellites, vibrations and surfaces are left out.", "The level's depth is from the crystal's own cell, and the screening part from two runs of the supercell with the same settings, with the hole and without. There the hole's atom is a species of its own, and the others may have softer PAW files.", "The reference was calculated at its measured structure."], "caution": "Some of these results are doubtful; see the notes after them.", "values": {"binding_energy_from_the_fermi_level_eV": 527.28, "binding_energy_shift_eV": -0.92, "initial_state_part_eV": -1.11, "screening_part_eV": 0.19, "counted_from": "the Fermi level", "reference_counted_from": "the Fermi level"}, "structure": {"cell": {"a": 4.456, "c": 6.309}, "sites": [["In", "2g", 0, 0.5, 0.2669], ["Sb", "1a", 0, 0, 0], ["As", "1c", 0.5, 0.5, 0.5]], "relaxed_in": "r²SCAN+rVV10", "starting_structure": "an ordered model of a disordered alloy, made by putting other elements into a structure from the Materials Project or the Crystallography Open Database and relaxing it with the learned potential PET-OMat"}, "ground_state": {"method": "r²SCAN+rVV10", "program": "our DFT code", "energy_above_hull_meV_per_atom": 23, "magnetic_order": "none"}, "notes_on_the_results": {"notes": ["The crystal has too few states at the Fermi level to take the hole's electron, so the supercell is left charged, with no correction for that. The energies may be too low by 0.1 to 0.3 eV.", "The remaining notes are on the crystal's structure and ground state.", "Another structure of this formula, one from Alexandria in space group I-42d, lies 13 meV per atom below the crystal.", "The ground state's bands, in r²SCAN+rVV10, touch or overlap only slightly, and that functional can close a real gap."]}, "run_times": {"this_property": ["VASP, r²SCAN ground state with its core levels, 2 runs: 48 s (2 atoms, 3,584 k-points) and 64 s (4 atoms, 1,694 k-points) on 16 vCPUs.", "VASP, r²SCAN ΔSCF core-level binding energy from a ground state and a core-hole run, 3 runs (32 atoms, 3×3×3 k-mesh): 2.2 to 2.9 min each on 16 vCPUs, summing to 7.8 min.", "Together these used 2.6 vCPU-hours.", "Its runs, timed or not, include those on its reference."]}}